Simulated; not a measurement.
{"formula": "CsBi", "space_group": "P2_1/c", "property": "orbital make-up of the electronic states", "method": {"name": "r²SCAN+rVV10, with Löwdin's projections of the states", "program": "our DFT code", "known_error": "In our tests on 61 crystals, our DFT code and VASP agreed within 0.05 eV on a centre and 1 point on a share nine times in ten, but another choice of orbitals often changes a share by 10 to 60% of itself, and typically moves a centre by 0.1 eV, or by 0.3 for an early metal's d and 0.7 for a metal's p."}, "notes": ["Our DFT code projects the states on free atoms' orbitals, made orthogonal by Löwdin's method, and our own script averages over energy, so counts and shares are approximate.", "A shell's centre is the mean energy of the middle 80% of its filled states, over all its element's atoms, and its marks are the means around their 10% and 90% points. Its count includes its share of the bonds, so a formally empty shell has one too.", "Energies are from the valence-band top, and states are counted down to −17 eV. A shell may have gaps between its marks, so its centre is a mean and needn't be a level. Weight in a distant band can pull a mark far out, and the centre too.", "The shares of the highest filled and the lowest empty state are means over any states that are degenerate with them. Those within 0.3 eV can differ, since a flatter band nearby can outweigh that state.", "The rest of the states lies in shells that aren't named, such as most elements' outer s, or in no orbital, as between the atoms. Most metals' empty p shells aren't projected on, so their neighbours' counts and shares take in part of that weight.", "The empty d shell of Cs isn't projected on, so the other atoms' shares take in part of that weight.", "These states are calculated without spin–orbit coupling, which would split Bi 6p and Cs 5p, and could mix or swap the make-up of the band edges.", "The remaining notes are on the crystal's structure and ground state.", "The ground state's band edges weren't searched for again with spin–orbit coupling, so its gap with that may be too wide. The ground state's two gaps alone don't show whether spin–orbit coupling has inverted the bands.", "Without spin–orbit coupling, the gap in r²SCAN+rVV10 of a compound of Pb, Bi or Po can be far wider than the real one, as it is in PbTe and Bi₂Te₃."], "structure": {"cell": {"a": 15.297, "b": 7.638, "c": 14.441, "beta": 113.87}, "sites": [["Cs", "4e", 0.1058, 0.1996, 0.4718], ["Cs", "4e", 0.1582, 0.5781, 0.6842], ["Cs", "4e", 0.3458, 0.6226, 0.047], ["Cs", "4e", 0.3808, 0.1428, 0.8684], ["Bi", "4e", 0.0731, 0.7029, 0.3756], ["Bi", "4e", 0.1, 0.0664, 0.7331], ["Bi", "4e", 0.3972, 0.1034, 0.1458], ["Bi", "4e", 0.4326, 0.6625, 0.8146]], "relaxed_in": "r²SCAN+rVV10", "starting_structure": "a calculated one from the Materials Project"}, "values": {"filled_shells": {"Cs 5p": {"electrons_per_atom": 6.0, "centre_eV": -9.81, "lower_mark_eV": -10.2, "upper_mark_eV": -9.5}, "Bi 6s": {"electrons_per_atom": 1.8, "centre_eV": -10.34, "lower_mark_eV": -11.9, "upper_mark_eV": -8.3}, "Bi 6p": {"electrons_per_atom": 3.8, "centre_eV": -1.66, "lower_mark_eV": -4.5, "upper_mark_eV": -0.5}}, "shares_within_0.3_eV_of_the_valence_band_top_percent": {"Bi 6p": 89, "Bi 6s": 1, "the rest": 10}, "shares_within_0.3_eV_of_the_conduction_band_bottom_percent": {"Bi 6p": 65, "Bi 6s": 7, "the rest": 28}, "shares_of_the_highest_filled_state_percent": {"Bi 6p": 92, "the rest": 7}, "shares_of_the_lowest_empty_state_percent": {"Bi 6p": 62, "Bi 6s": 8, "the rest": 30}}, "ground_state": {"method": "r²SCAN+rVV10", "program": "our DFT code", "energy_above_hull_meV_per_atom": 0, "magnetic_order": "none"}, "notes_on_the_results": {"notes": ["The highest energy at which Cs 5p holds most of the states is −9.35 eV, with no empty range between that and the next filled states."]}, "run_times": {"this_property": ["Our DFT code, r²SCAN+rVV10 single point with density of states (32 atoms, 36 k-points, 160-point k-mesh for the density of states): 7.4 min on 16 vCPUs (AMD EPYC)."]}}